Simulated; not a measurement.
{"formula": "Fe4Ir3Pd", "space_group": "Pmmm", "property": "plasma frequency and Fermi velocity", "method": {"name": "r²SCAN", "program": "The DFT code and BoltzTraP2 26.3.1", "known_error": "In our tests on 28 metals, its plasma frequencies missed the measured ones by 13% in the median and were mostly too high, most of all in the magnets Fe and FeSn, at 1.7 and 2.6 times the measured."}, "notes": ["BoltzTraP2 interpolated the bands from 1128 irreducible k-points. The sums over the Fermi surface are at 300 K, without spin–orbit coupling. The plasma frequency is Drude's, unscreened. All electrons are taken to have one mean free path λ, which isn't calculated. Correlations that make electrons heavier are left out.", "These are the figures of the magnetic order that is given, and can change much with that order.", "The remaining notes are on the crystal's structure and ground state.", "r²SCAN puts the magnetic metals Cr, Fe and Co too low in energy beside many of their compounds, so one that has been made can seem unstable, most of all where that element is among its competing phases.", "r²SCAN can give a metal moments that are too large, or that the real one lacks, and can choose the wrong order."], "structure": {"cell": {"a": 3.407, "b": 3.973, "c": 7.931}, "sites": [["Fe", "1a", 0, 0, 0], ["Fe", "1c", 0, 0, 0.5], ["Fe", "2r", 0, 0.5, 0.2448], ["Ir", "1f", 0.5, 0.5, 0], ["Ir", "2s", 0.5, 0, 0.2501], ["Pd", "1h", 0.5, 0.5, 0.5]], "relaxed_in": "r²SCAN", "starting_structure": "a calculated one from the Alexandria database"}, "values": {"plasma_frequency_eV": 4.12, "rms_fermi_velocity_1e5_m_per_s": 4.35, "resistivity_times_mean_free_path_1e-16_ohm_m2": 13.6, "lowest_plasma_frequency_eV": 2.7, "highest_plasma_frequency_eV": 5.86, "resistivity_times_mean_free_path_along_best_axis_1e-16_ohm_m2": 6.95, "resistivity_times_mean_free_path_along_worst_axis_1e-16_ohm_m2": 29.3}, "ground_state": {"method": "r²SCAN", "program": "dft", "energy_above_hull_meV_per_atom": 28, "magnetic_order": "antiferromagnetic"}, "notes_on_the_results": {"notes": ["The plasma frequency is 5.86 eV along a, 3.05 along b and 2.70 along c, with a root mean square of 4.12. On their own k-mesh, these sums have 0.46 states per eV and atom at the Fermi level.", "The resistivity times λ is 6.95 × 10⁻¹⁶ Ω m² along a, 23.8 along b and 29.3 along c, with a harmonic mean of 13.6."]}, "run_times": {"this_property": ["r²SCAN single point with band energies, 11 runs (16 atoms, 400 k-points, spin-polarised): from 36 s (bands at 75 k-points) to 96 s (bands at 320 k-points) on 16 vCPUs (AMD EPYC), summing to 12 min.", "BoltzTraP2, band interpolation and Boltzmann transport, 4 runs (16 atoms): from 5 s (20 bands, 75 irreducible k-points) to 12 s (22 bands, 1,128 irreducible k-points) on 4 vCPUs (Intel Xeon), summing to 30 s.", "Together these used 3.1 vCPU-hours."]}}